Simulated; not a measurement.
{"formula": "LaPoI", "space_group": "Pmmn", "property": "electric field gradients and quadrupole couplings", "method": {"name": "r²SCAN+rVV10", "program": "dft", "known_error": "In our tests on 74 crystals, 83 quadrupole couplings of various elements lay typically 10% from the measured ones, and within 25% four times in five, though small ones can be far off."}, "notes": ["The gradients are for atoms at rest. Vzz is the tensor's principal value of largest size. A coupling is the size of eQVzz/h, for the isotope's tabulated quadrupole moment Q (Stone, IAEA, INDC(NDS)-0833, 2021).", "Spin–orbit coupling is left out, which can move the gradients at and beside Po and I. In our tests it moved some heavy elements' by next to nothing, and Bi's in Bi₂Se₃ by over half.", "We haven't compared a gradient at Po with measurement, so the known error doesn't cover it.", "The remaining notes are on the crystal's structure and ground state.", "Nearly all the compounds of Po from which the hull is built are copies of like elements' compounds, so a missing competing phase is likelier than usual.", "Without spin–orbit coupling, the gap in r²SCAN+rVV10 of a compound of Pb, Bi or Po can be far wider than the real one, as it is in PbTe and Bi₂Te₃.", "With spin–orbit coupling a gap in r²SCAN+rVV10 is usually too narrow, so it needn't be nearer the real one than the gap without."], "caution": "Some of these results are doubtful; see the notes after them.", "structure": {"origin_choice": 2, "cell": {"a": 4.663, "b": 6.5, "c": 8.785}, "sites": [["La", "2a", 0.25, 0.25, 0.1496], ["Po", "2b", 0.25, 0.75, 0.118], ["I", "2b", 0.25, 0.75, 0.6034]], "relaxed_in": "r²SCAN+rVV10", "starting_structure": "a guess, made by putting other elements into another crystal's structure, with its cell estimated from like compounds, by learned potentials and a fit to DFT's volumes"}, "values": {"sites": {"La": {"Vzz_1e21_V_per_m2": 2.91, "asymmetry": 0.8, "isotope": "139La", "quadrupole_coupling_size_MHz": 14.5, "highest_NQR_line_MHz": 2.9}, "Po": {"Vzz_1e21_V_per_m2": 2.94, "asymmetry": 0.23}, "I": {"Vzz_1e21_V_per_m2": -9.97, "asymmetry": 0.24, "Vzz_axis": "along b", "isotope": "127I", "quadrupole_coupling_size_MHz": 166, "highest_NQR_line_MHz": 49.2}}}, "ground_state": {"method": "r²SCAN+rVV10", "program": "dft", "energy_above_hull_meV_per_atom": 72, "magnetic_order": "none"}, "notes_on_the_results": {"notes": ["By Löwdin's projections, I's p orbital along the axis of Vzz holds 1.84 electrons, and the two across it 1.74 each on average. These counts move charge from anions to cations, so they compare only between sites with like neighbours, and to about 0.03 electron. In our tests an imbalance of under 0.2 electron followed the gradient poorly.", "Where the asymmetry is near 1, Vzz's sign and axis say little."]}, "run_times": {"this_property": ["r²SCAN+rVV10 single point with electric field gradients (6 atoms, 144 k-points): 25 s on 4 vCPUs (Intel Xeon).", "r²SCAN+rVV10 single point (6 atoms, 144 k-points): 37 s on 4 vCPUs (Intel Xeon).", "Together these used 4.1 vCPU-minutes."]}}